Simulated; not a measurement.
{"formula": "Bi2I4O13", "space_group": "P2_12_12_1", "property": "relaxed structure and ground state", "method": {"name": "PBEsol", "program": "VASP 6.6.1", "in_general": "The crystal is relaxed with density functional theory in VASP, a plane-wave PAW code, using PBEsol, a GGA functional, with spin. DFT starts from a learned potential's guess (PET-MAD or PET-OMat) where that lies near the starting structure, and from the starting structure too where the guess goes far. A few collinear magnetic orders are tried wherever a moment survives, and the relaxation keeps the starting symmetry unless such an order lowers it. All this is at 0 K, for perfectly ordered crystals, without zero-point energy, spin–orbit coupling, a Hubbard U or long-range dispersion forces. VASP gives the energies, forces and stresses, and our own optimiser moves the atoms and the cell, with the stress corrected for the finite cutoff.", "caveats": ["Spin–orbit coupling, which is left out, may narrow this gap. In our tests on 266 insulators with bismuth, pooled over methods from PBE and r²SCAN to hybrids and G₀W₀, it took 0.45 eV off the gap in the median, and up to 1.7."]}, "structure": {"cell": {"a": 5.675, "b": 12.278, "c": 16.834}, "sites": [["Bi", "4a", 0.2155, 0.1515, 0.1742], ["Bi", "4a", 0.2411, 0.511, 0.2016], ["I", "4a", 0.0651, 0.1405, 0.9698], ["I", "4a", 0.1213, 0.5505, 0.929], ["I", "4a", 0.1877, 0.8283, 0.237], ["I", "4a", 0.2392, 0.832, 0.9118], ["O", "4a", 0.0154, 0.0714, 0.3987], ["O", "4a", 0.0416, 0.5053, 0.5592], ["O", "4a", 0.0462, 0.6293, 0.4256], ["O", "4a", 0.0588, 0.1729, 0.5541], ["O", "4a", 0.0696, 0.5384, 0.8213], ["O", "4a", 0.0999, 0.947, 0.5486], ["O", "4a", 0.0874, 0.3307, 0.201], ["O", "4a", 0.0904, 0.8456, 0.8145], ["O", "4a", 0.0984, 0.2941, 0.3902], ["O", "4a", 0.0889, 0.9835, 0.2237], ["O", "4a", 0.0998, 0.1512, 0.8169], ["O", "4a", 0.1381, 0.6673, 0.264], ["O", "4a", 0.1934, 0.7201, 0.5586]], "relaxed_in": "PBEsol", "starting_structure": "a measured one from the Crystallography Open Database", "before_relaxation": {"space_group": "P2_12_12_1", "cell": {"a": 5.683, "b": 12.394, "c": 16.849}, "sites": [["Bi", "4a", 0.216, 0.1559, 0.175], ["Bi", "4a", 0.2277, 0.5123, 0.2027], ["I", "4a", 0.0604, 0.1405, 0.97], ["I", "4a", 0.1202, 0.547, 0.9276], ["I", "4a", 0.1887, 0.8279, 0.2353], ["I", "4a", 0.236, 0.8325, 0.9115], ["O", "4a", 0.0286, 0.0683, 0.3987], ["O", "4a", 0.0369, 0.5066, 0.5579], ["O", "4a", 0.0416, 0.632, 0.4238], ["O", "4a", 0.0634, 0.1642, 0.5576], ["O", "4a", 0.0818, 0.537, 0.8196], ["O", "4a", 0.0861, 0.9418, 0.5498], ["O", "4a", 0.0867, 0.3312, 0.2025], ["O", "4a", 0.0867, 0.8439, 0.8164], ["O", "4a", 0.0963, 0.2881, 0.3918], ["O", "4a", 0.0968, 0.9816, 0.2249], ["O", "4a", 0.1012, 0.1552, 0.8149], ["O", "4a", 0.1296, 0.6646, 0.2623], ["O", "4a", 0.1964, 0.7158, 0.5593]]}}, "values": {"volume_Å3_per_atom": 15.43, "density_g_per_cm3": 6.42, "formation_energy_eV_per_atom": -0.683, "band_gap_eV": 2.85, "least_direct_gap_eV": 2.85, "magnetic_order": "none"}, "measured": ["Measured at 163 K: a = 5.683 Å, b = 12.394 Å and c = 16.849 Å (Cao et al., Inorganic Chemistry, 2011; COD 4327180). The relaxed volume is 1.2% smaller. In the measured cell, the relaxed fractional coordinates put every atom within 0.13 Å of its measured place."], "notes_on_the_results": {"notes": ["Relaxed Bi₂I₄O₁₃: space group P2_12_12_1, 76 atoms in the primitive cell, 15.43 Å³ per atom, 6.42 g/cm³", "Neighbours: Bi1 has 7 O at 2.26 to 2.65 Å [1 more O at 3.08 Å]. Bi2 has 8 O (5 at 2.26 to 2.38 and 3 at 2.67 to 2.86 Å). I1, I2 and I4 have 3 O at 1.83 to 1.88 Å [IO₃ trigonal pyramid]. I3 has 4 O at 1.82 to 2.05 Å. O1, O3 and O5 have 1 I at 1.84 to 1.88 Å and 1 Bi at 2.26 to 2.36 Å (I–O–Bi 118 to 142°). O2, O6 and O11 have 1 I at 1.82 to 1.83 Å and 1 Bi at 2.65 to 2.86 Å (I–O–Bi 115 to 119°). O4 and O9 have 1 I at 1.84 Å. O7, O10 and O12 have 1 I at 1.88 to 2.05 Å and 2 Bi at 2.26 to 2.38 Å. O8 has 1 I at 1.85 Å and 2 Bi at 2.61 and 2.67 Å. O13 has 1 I at 1.83 Å and 1 Bi at 2.56 Å (I–O–Bi 134°). The shortest Bi–Bi distance is 3.75 Å.", "Formation energy: −0.683 eV per atom, from rhombohedral Bi (space group R-3m), solid I₂ (space group Cmce) and O₂ molecules.", "Magnetism: no moments survive from a start with parallel spins.", "Band gap (PBEsol): 2.85 eV, direct, at Γ. Spin–orbit coupling, which is left out, may narrow this gap. In our tests on 266 insulators with bismuth, pooled over methods from PBE and r²SCAN to hybrids and G₀W₀, it took 0.45 eV off the gap in the median, and up to 1.7."]}, "run_times": {"this_calculation": ["The learned potential PET-MAD, first guess at the structure, which DFT may not use (76 atoms): 23 s on 4 vCPUs (AMD EPYC).", "VASP, PBEsol single point, 2 runs (76 atoms): 17 min (6 k-points, spin-polarised, light settings) and 25 min (20 k-points) on 32 vCPUs (AMD EPYC).", "The learned potential PET-OMat, finite-difference Hessian to precondition DFT's relaxation (76 atoms): 50 s on 4 vCPUs (Intel Xeon).", "VASP, PBEsol relaxation (76 atoms, 6 k-points, 6 steps): 46 min on 32 vCPUs (AMD EPYC).", "VASP, PBEsol single point with band energies (76 atoms, 8 k-points, bands at 36 k-points): 2.0 h on 32 vCPUs (AMD EPYC).", "Together these used 113 vCPU-hours."]}}